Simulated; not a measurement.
{"formula": "SeO2", "space_group": "P4_2/mbc", "property": "band gap's change with temperature", "method": {"name": "the non-adiabatic theory of Allen, Heine and Cardona, with r²SCAN's electrons and harmonic phonons from displaced atoms in a supercell", "program": "VASP 6.6.1, with our DFT code for the Born charges and the electronic permittivity; UPET 0.3.1 for the learned potentials; phonopy 4.13.0 to test the phonons; and our own scripts for the force constants, the longest polar waves and Fröhlich's estimate", "known_error": "In our tests on tetrahedral group IV, III–V and II–VI semiconductors, 12 slopes near 300 K were typically 12% off measurement, mostly too gentle, and 15 zero-point shifts 40% off (most against the values in Miglio et al., arXiv:2011.12765), mostly too large in size, but other crystals may err far more: in LiH the method missed nearly all of the gap's measured fall from 0 to 300 K."}, "notes": ["Any expansion would have been doubtful here, as the learned potential that gives it has no dispersion, which layers, chains and molecules need.", "The phonons were calculated in one supercell, of 96 atoms and with one wave vector for its electrons, and interpolated to a mesh of 12×12×16, with a correction for longer polar waves.", "A broadening of the levels by 20 meV leaves the polar phonons' part of the slope unsure by about 20%, and usually too steep.", "Each shift, and each change of the cell, is from the static crystal, whose atoms are at rest. A band edge's shift is positive upward in energy. The edges' wave vectors are the ground state's, and a real or warm crystal may order its valleys otherwise. Excitons, spin–orbit coupling and the phonons' anharmonicity are left out.", "The vibrations are calculated without rVV10, in the cell that was relaxed with it.", "Fröhlich's binding, αħω, is what the field of the polar phonons alone would give a carrier at its band edge, and is only for comparison. Its mass is the square of the mean of √m over directions and over the edge's bands, a polar phonon's energy from the edge.", "The remaining notes are on the crystal's structure and ground state.", "The gap in r²SCAN+rVV10 is typically 20 to 30% too narrow, by our tests."], "caution": "Some of these results are doubtful; see the notes after them.", "structure": {"cell": {"a": 8.283, "c": 5.065}, "sites": [["Se", "8h", 0.1352, 0.207, 0], ["O", "8g", 0.3622, 0.8622, 0.25], ["O", "8h", 0.0586, 0.8278, 0]], "relaxed_in": "r²SCAN+rVV10", "starting_structure": "a measured one from the Crystallography Open Database"}, "values": {"slope_at_300_K_meV_per_K": null, "zero_point_shift_meV": null, "shift_at_300_K_meV": null}, "ground_state": {"method": "r²SCAN+rVV10", "program": "our DFT code", "energy_above_hull_meV_per_atom": 0, "band_gap_eV": 4.03, "magnetic_order": "none"}, "notes_on_the_results": {"notes": ["No value is given.", "In r²SCAN a phonon branch is imaginary or nearly so between the wave vectors that were calculated.", "Either the crystal is close to a distortion or the interpolation fails, and harmonic averages can't be trusted.", "The run's numbers follow all the same, and may be far off.", "Relaxed again for the vibrations, in the same cell, the atoms move by up to 0.01 Å.", "At a fixed lattice, zero-point motion moves the valence edge (at Z) by +208 meV and the conduction edge (at M) by −289, and so the gap by −498.", "At 300 K these are +301, −433 and −734 meV.", "For comparison, the long-range field of polar phonons alone would bind a hole by 179 meV (α = 2.7, with ⟨√m⟩² = 1.7 electron masses), and an electron by 119 meV (α = 1.8, with ⟨√m⟩² = 0.78 electron masses).", "That is Fröhlich's αħω, with ε∞ = 3.9, ε₀ = 9.5 and a mean polar phonon of 66 meV.", "The phonons' mean energy is 46 meV.", "The atoms' root mean square displacements along one axis at 0 and 300 K are, in pm: O 6.6 and 14.6; Se 4.2 and 12.1.", "The crystal distorts, or has imaginary modes at rest or under a slight strain, in the learned potential PET-OMAD, which relaxes the structure in place of DFT.", "The thermal expansion is left out, since in the learned potential PET-MAD, which relaxes the structure in place of DFT, the crystal's phonons, averaged over its pulls and pushes, have an imaginary mode of 25i cm⁻¹.", "It may be unstable, or turn so under a slight strain, but a potential can also invent such a mode.", "Without the expansion there are no totals.", "At a fixed lattice, the gap changes by −1.239 meV/K near 300 K.", "None of these shifts is settled.", "Halving that mesh moves the shifts at 0 and 300 K by 7 and 16 meV, and the slope by 0.08 meV/K.", "Some phonons come out imaginary or next to zero from the interpolation, and the imaginary ones are left out.", "In a first supercell, of 48 atoms, a phonon branch came out imaginary or nearly so between the calculated wave vectors, so the run was repeated in one of 96 atoms, whose result this is.", "In the first supercell the gap's shifts at a fixed lattice, at 0 and 300 K, were −496 and −777 meV, with a slope of −1.389 meV/K, and may be far off.", "In VASP's runs for the vibrations, the gap between the wave vectors of the ground state's edges is 3.99 eV before any shift.", "The modes that slide, turn and bend the chains are therefore rough, and so is the slope, which they feed."]}, "run_times": {"this_property": ["Our DFT code, r²SCAN single point (24 atoms, 24 k-points): 8 s on 4 vCPUs (Intel Xeon 6975P-C).", "Our DFT code, r²SCAN DFPT permittivity and Born charges with their ground state (24 atoms, 24 k-points, further k-points of its own for the field's response): 13 s on 16 vCPUs (AMD EPYC).", "The learned potential PET-OMAD, relaxation, and quasi-harmonic phonons in supercells (24-atom unit cell): 4.3 min on 4 vCPUs (AMD EPYC).", "The learned potential PET-MAD, relaxation, and quasi-harmonic phonons in supercells (24-atom unit cell): 6.8 min on 4 vCPUs (AMD EPYC).", "Our DFT code, r²SCAN+rVV10 single point with band energies, 2 runs (24 atoms, 24 k-points, bands at 3 k-points): 11 to 13 s each on 4 vCPUs (AMD EPYC)."]}}